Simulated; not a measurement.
{"formula": "BaNi2Si", "space_group": "Pmmn", "property": "relaxed structure and formation energy", "method": {"name": "r²SCAN", "program": "dft", "known_error": "On alloys and other crystals with few anions or none in our tests, it missed measured formation enthalpies by 0.05 eV per atom and volumes by 1.5% on average."}, "notes": ["A learned potential took the relaxation's first steps, and DFT finished it. No distortion of lower symmetry was looked for, except any that an order of spins or orbitals brings, so the crystal may be unstable against one.", "The hull is built from a list of measured and predicted phases of these elements, in the same method. Most of those were relaxed by a learned potential and then loosely by DFT, which in a few left the potential's cell as it was.", "In our tests the cohesive energies of 22 transition metals missed by 0.4 eV per atom on average, and a compound carries its elements' errors in proportion.", "The states at the Fermi level are averaged over about 0.1 eV.", "The formation energy is relative to bcc Ba, ferromagnetic fcc Ni and diamond Si."], "structure": {"origin_choice": 2, "cell": {"a": 4.029, "b": 6.491, "c": 6.04}, "sites": [["Ba", "2a", 0.25, 0.25, 0.1211], ["Ni", "4e", 0.25, 0.0647, 0.5945], ["Si", "2b", 0.25, 0.75, 0.4062]], "relaxed_in": "r²SCAN", "before_relaxation": {"source": "a calculated one from the Open Quantum Materials Database", "space_group": "Pmmn", "origin_choice": 2, "cell": {"a": 4.043, "b": 6.575, "c": 6.045}, "sites": [["Ba", "2a", 0.25, 0.25, 0.1181], ["Ni", "4e", 0.25, 0.064, 0.5967], ["Si", "2b", 0.25, 0.75, 0.4071]]}}, "values": {"formation_energy_eV_per_atom": -0.467, "energy_above_hull_meV_per_atom": 0, "cohesive_energy_eV_per_atom": 4.47, "band_gap_eV": 0.0, "states_at_fermi_level_per_eV_per_atom": 0.41, "unenhanced_sommerfeld_coefficient_mJ_per_K2_per_mol_of_atoms": 0.96, "density_g_per_cm3": 5.95, "volume_Å3_per_atom": 19.74, "magnetic_order": "none", "dimensions_of_bonding": 3, "is_polar": false, "nearest_neighbours_Å": {"Ni–Si": 2.34, "Ba–Ni": 3.1}, "neighbours": {"Ba": "8 Ni (2 at 3.10, 4 at 3.34 and 2 at 3.40 Å), 6 Si (2 at 3.49, 2 at 3.67 and 2 at 3.77 Å) and 6 Ba (2 at 4.03 and 4 at 4.09 Å)", "Ni": "3 Si (1 at 2.34 and 2 at 2.35 Å), 3 Ni (1 at 2.41 and 2 at 2.46 Å) and 4 Ba (1 at 3.10, 2 at 3.34 and 1 at 3.40 Å)", "Si": "6 Ni (2 at 2.34 and 4 at 2.35 Å) and 6 Ba (2 at 3.49, 2 at 3.67 and 2 at 3.77 Å)"}, "shortest_distances_of_other_pairs_Å": {"Si–Si": 3.98}, "lowest_mixture_of_other_formulas": [{"formula": "Ba2Ni2Si", "space_group": "R-3m", "share_of_atoms": 0.417, "formation_energy_eV_per_atom": -0.35, "structure_is_from": "Alexandria"}, {"formula": "Ni3Si", "space_group": "Pm-3m", "share_of_atoms": 0.333, "formation_energy_eV_per_atom": -0.437, "structure_is_from": "the Materials Project"}, {"formula": "BaNiSi", "space_group": "Cmce", "share_of_atoms": 0.25, "formation_energy_eV_per_atom": -0.531, "structure_is_by_analogy": true}], "energy_above_that_mixture_meV_per_atom": -43}, "notes_on_the_results": {"notes": ["Another structure of this formula, one built by analogy with a form of CaNi₂Si, in space group P6_3/mmc, lies 31 meV per atom above the crystal.", "The relaxed crystal is itself among the listed phases, one from OQMD.", "No lower state came from starting with parallel spins."]}, "run_times": {"relaxation_and_ground_state": ["r²SCAN single point, 5 runs (8 atoms): from 6 s (192 k-points, light settings) to 32 s (60 k-points, spin-polarised) on 4 vCPUs (AMD EPYC), summing to 96 s.", "r²SCAN relaxation (8 atoms, 240 k-points, 5 steps): 15 s on 16 vCPUs (AMD EPYC).", "r²SCAN single point with band energies (8 atoms, 280 k-points, bands at 256 k-points): 17 s on 16 vCPUs (AMD EPYC).", "Together these used 15 vCPU-minutes."]}}